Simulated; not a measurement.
{"formula": "BaLaMgRuO6", "space_group": "I-4", "property": "lattice thermal conductivity", "of": {"temperature_K": 300}, "method": {"name": "harmonic phonons by finite displacements in r²SCAN", "program": "Our DFT code for the forces and phonopy 4.13 for the interpolation, with our own scripts for the force constants and sums", "known_error": "In our tests of r²SCAN, 11 of 136 crystals with a measured structure had an imaginary mode, and in 7 crystals whose lowest mode was at 20i to 73i cm⁻¹, VASP's lay within 9 cm⁻¹ of it."}, "notes": ["Its magnetic state has less symmetry than its space group, as has any distortion that comes with it, which can split modes, and where it makes two kinds of one named point, the softer is listed.", "The remaining notes are on the crystal's structure and ground state.", "r²SCAN can choose the wrong magnetic order, or give one to a crystal that really has none."], "caution": "Some of these results are doubtful; see the notes after them.", "structure": {"cell": {"a": 5.605, "c": 8.063}, "sites": [["Ba", "2a", 0, 0, 0], ["La", "2b", 0, 0, 0.5], ["Mg", "2c", 0, 0.5, 0.25], ["Ru", "2d", 0, 0.5, 0.75], ["O", "4f", 0, 0.5, 0.5074], ["O", "8g", 0.2007, 0.215, 0.7346]], "relaxed_in": "r²SCAN", "starting_structure": "a calculated one from the Materials Project"}, "values": {"conductivity_W_per_m_K": null}, "ground_state": {"method": "r²SCAN", "program": "our DFT code", "energy_above_hull_meV_per_atom": 14, "magnetic_order": "antiferromagnetic"}, "notes_on_the_results": {"notes": ["No conductivity was calculated, since the Boltzmann equation needs every phonon to be real.", "There are imaginary modes at 1 of the 6 wavevectors that were calculated. The lowest calculated mode is 44i cm⁻¹ at Γ. It has 75% of its kinetic energy on O and 21% on La. O moves furthest. So the crystal would distort at 0 K, unless zero-point motion prevents it. Heat can make such a structure stable, which harmonic phonons can't show.", "The remaining notes are on the crystal's structure and ground state.", "Without a U, the gap in r²SCAN of a compound with moments on an open d shell can be several times too narrow.", "The ground state leaves out spin–orbit coupling, which is strong on Ru, and can change or remove the moments, and with them the order and any gap."]}, "run_times": {"this_property": ["Our DFT code, r²SCAN single point, 61 runs (spin-polarised): from 33 s (20 atoms, 108 k-points) to 6.9 min (40 atoms, 54 k-points) on 4 vCPUs, summing to 2.2 h.", "Our DFT code, r²SCAN single point, 83 runs (spin-polarised): from 12 s (20 atoms, 108 k-points) to 64 s (40 atoms, 54 k-points) on 16 vCPUs, summing to 41 min.", "Our DFT code, r²SCAN single point, 7 runs (spin-polarised): from 3 s (20 atoms, 108 k-points) to 4 s (40 atoms, 54 k-points) on one H100 GPU, summing to 27 s.", "Our DFT code, PBEsol+U single point (20 atoms, 32 k-points, spin-polarised): 3 s on one H100 GPU.", "Our DFT code, PBEsol+U single point (20 atoms, 150 k-points, spin-polarised): 69 s on 4 vCPUs (Intel Xeon 6975P-C).", "Our DFT code, PBEsol+U relaxation (20 atoms, 32 k-points, spin-polarised, 6 steps): 67 s on 4 vCPUs (Intel Xeon Platinum 8259CL).", "Our DFT code, PBEsol+U single point with band energies, 2 runs (20 atoms, 150 k-points, spin-polarised): 38 s (bands at 15 k-points) and 96 s (bands at 89 k-points) on 4 vCPUs (AMD EPYC 9R45).", "Our DFT code, PBEsol+U single point with band energies (20 atoms, 150 k-points, bands at 34 k-points, spin-polarised): 16 s on 16 vCPUs (AMD EPYC).", "Our DFT code, PBEsol+U DFPT permittivity and Born charges with their ground state (20 atoms, 96 k-points, 384-point k-mesh for the field's response in a reduced basis, spin-polarised): 5.0 min on 16 vCPUs (AMD EPYC).", "phonopy, phonon spectrum and thermal properties from given force constants (10 atoms): 5 s on 4 vCPUs (AMD EPYC).", "phonopy, phonon density of states from given force constants (10 atoms): 4 s on 4 vCPUs (AMD EPYC).", "Together these used 21 vCPU-hours and 31 s of an H100."]}}